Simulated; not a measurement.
{"formula": "Ni5InSe8", "space_group": "F-43m", "property": "orbital make-up of the electronic states", "method": {"name": "r²SCAN, with Löwdin's projections of the states", "program": "our DFT code", "known_error": "In our tests on 61 crystals, our DFT code and VASP agreed within 0.05 eV on a centre and 1 point on a share nine times in ten, but another choice of orbitals often changes a share by 10 to 60% of itself, and typically moves a centre by 0.1 eV, or by 0.3 for an early metal's d and 0.7 for a metal's p."}, "notes": ["Our DFT code projects the states on free atoms' orbitals, made orthogonal by Löwdin's method, and our own script averages over energy, so counts and shares are approximate.", "A shell's centre is the mean energy of the middle 80% of its filled states, over all its element's atoms, and its marks are the means around their 10% and 90% points. Its count includes its share of the bonds, so a formally empty shell has one too.", "Energies are from the Fermi level, and states are counted down to −12 eV, or −17 for In 5s, In 5p and Se 4p. A shell may have gaps between its marks, so its centre is a mean and needn't be a level. Weight in a distant band can pull a mark far out, and the centre too.", "Densities of states are of both spins, and are converged to about 5%, except beside narrow peaks and in dips. Those at the Fermi level are averaged over about 0.1 eV, so beside a steep edge they take in its tail.", "The rest of the states lies in shells that aren't named, such as most elements' outer s, or in no orbital, as between the atoms. Most metals' empty p shells aren't projected on, so their neighbours' counts and shares take in part of that weight.", "These states are calculated without spin–orbit coupling, which would split In 5p and Se 4p.", "The remaining notes are on the crystal's structure and ground state.", "Without a U, r²SCAN can turn an insulating sulfide or selenide with moments into a metal, as r²SCAN did GaV₄S₈ in our tests, though most such metals had no gap in HSE06 either.", "r²SCAN can give a metal moments that are too large, or that the real one lacks, and can choose the wrong order."], "structure": {"cell": {"a": 10.333}, "sites": [["Ni", "4a", 0, 0, 0], ["Ni", "16e", 0.6276, 0.6276, 0.6276], ["In", "4c", 0.25, 0.25, 0.25], ["Se", "16e", 0.3916, 0.3916, 0.3916], ["Se", "16e", 0.8664, 0.8664, 0.8664]], "relaxed_in": "r²SCAN", "starting_structure": "a calculated one from the Alexandria database"}, "values": {"filled_shells": {"Ni 3d": {"electrons_per_atom": 8.6, "centre_eV": -2.56, "lower_mark_eV": -4.4, "upper_mark_eV": -1.2}, "In 5s": {"electrons_per_atom": 1.0, "centre_eV": -7.07, "lower_mark_eV": -14.0, "upper_mark_eV": -2.8}, "In 5p": {"electrons_per_atom": 1.7, "centre_eV": null, "lower_mark_eV": null, "upper_mark_eV": -1.3}, "Se 4p": {"electrons_per_atom": 4.6, "centre_eV": -3.55, "lower_mark_eV": -5.9, "upper_mark_eV": -0.9}}, "states_at_the_fermi_level_per_eV_per_atom": 0.37, "mean_states_per_eV_per_atom_in_ranges_from_the_fermi_level": {"−1.5 to 0 eV": 0.61, "−0.3 to 0 eV": 0.4, "0 to 0.3 eV": 0.34, "0 to 1.5 eV": 0.54}, "shares_at_the_fermi_level_percent": {"Se 4p": 52, "Ni 3d": 42, "In 5p": 1, "the rest": 5}, "states_at_the_fermi_level_per_eV_per_atom_of_its_element": {"Ni 3d": 0.43, "In 5s": 0.008, "In 5p": 0.03, "Se 4p": 0.34}}, "ground_state": {"method": "r²SCAN", "program": "our DFT code", "energy_above_hull_meV_per_atom": 58, "magnetic_order": "ferrimagnetic"}, "notes_on_the_results": {"notes": ["Part of In 5p lies far down, among the s bands, which pull its lower mark down to −14.1 eV, and can pull its centre too, which comes out at −6.34 eV, so neither is given as a value.", "Within 1.5 eV of the Fermi level the density of states, per eV and atom and averaged over about 0.1 eV, is highest (0.91) at −1.20 eV. Within 1.5 eV of the Fermi level it is lowest (0.33) at +0.15 eV."]}, "run_times": {"this_property": ["Our DFT code, r²SCAN single point with density of states (14 atoms, 6×6×6 k-mesh, 11×11×11 k-mesh for the density of states, spin-polarised): 67 s on 16 vCPUs (Intel Xeon)."]}}